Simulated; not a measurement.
{"formula": "BaSb2As", "space_group": "C2/m", "property": "optical response and colour of a metal", "method": {"name": "r²SCAN+rVV10", "program": "dft", "known_error": "In our tests on 21 metals, its reflectance near 633 nm missed the measured one by 4 percentage points in the median, but by 19 to 28 in copper, TiN and AuAl₂, and in an earlier test by 38 in VN."}, "notes": ["The spectrum is that of independent particles, without local fields or spin–orbit coupling. The free electrons' damping isn't calculated, but taken as 0.1 eV. The transitions between bands are smeared by 0.1 eV, and their lifetimes, which would smooth peaks and dips, are left out.", "A reflectance is a flat surface's at normal incidence, and the colour is that of its mirror reflection in daylight. They and ε are means over polarisations. The film is free-standing and has that mean ε, and the sunlight is AM1.5G. The sphere is far smaller than the wavelength, and a value for a range is a mean over photon energy.", "The lowest plasmon is taken as the first energy at which ε₁ rises through zero with an ε₂ under 2, or under 5 if that zero is sharp. The strongest peak of energy loss can lie far higher. Over 8 eV ε₁ often grazes zero, so the plasmon can be many eV wide, and another zero could have counted. Its energy hasn't been tested against measurement."], "structure": {"cell": {"a": 10.749, "b": 8.363, "c": 6.325, "beta": 113.32}, "sites": [["Ba", "4i", 0.1731, 0, 0.3394], ["Sb", "8j", 0.127, 0.23, 0.8014], ["As", "4i", 0.4934, 0, 0.7988]], "relaxed_in": "r²SCAN+rVV10", "starting_structure": "a calculated one from the Open Quantum Materials Database"}, "values": {"unscreened_plasma_energy_of_free_electrons_eV": 1.81, "least_unscreened_plasma_energy_over_polarisations_eV": 1.0, "polarisation_of_plasmon_and_onset": "in the direction in which the crystal conducts best", "lowest_plasmon_eV": 12.57, "interband_onset_eV": null, "reflectance_percent": {"450 nm": 45, "550 nm": 43, "633 nm": 42, "650 nm": 42}, "permittivity_at_633_nm": {"ε1": 13, "ε2": 13}, "interband_ε2": {"0.5 eV": 4.8, "0.75 eV": 5.1, "1 eV": 4.7, "1.25 eV": 7.0, "1.5 eV": 12, "2 eV": 13, "3 eV": 15, "5 eV": 8.7}, "colour_CIELAB": {"L*": 71, "a*": 0, "b*": -2, "C*": 2}, "sunlight_absorbed_by_an_opaque_piece_percent": 59, "daylight_through_a_10_nm_film_percent": 29, "width_of_hyperbolic_range_eV": 0.14, "absorption_of_a_small_sphere_in_water_um2_per_um3": {"400 to 700 nm": 10, "700 to 1350 nm": 2.8}, "mean_interband_ε2_from_800_to_2500_nm": 6.5}, "ground_state": {"method": "r²SCAN+rVV10", "program": "dft", "energy_above_hull_meV_per_atom": 47, "magnetic_order": "none"}, "notes_on_the_results": {"notes": ["The free electrons' plasma energy is 1.81 eV (2.5 along b, 1.6 nearly perpendicular to the bc plane and 1.0 at 3° from c). The plasmon is given for light polarised in the direction in which the crystal conducts best. That polarisation's ε₁ first rises through zero at 0.59 eV, but with an ε₂ of 11 that is too damped to count as a plasmon. The lowest zero that is sharp, or has little loss, is the plasmon at 12.57 eV.", "Up to 8 eV, the mean ε₂ of the transitions between bands has a local peak of 16 at 2.7 eV. For light polarised in the direction in which the crystal conducts best, the ε₂ of the transitions between bands is already over 1 at 0.3 eV, the lowest energy that is looked at, so no onset is given. A clear window, in which it stays under 1 just above the plasmon, is looked for only where the plasmon lies under 5 eV.", "At 633 nm, depending on the polarisation, the reflectance runs from 37 to 45%, a contrast of 8 points.", "The absorption of a small sphere of it in water has no strong, clear peak between 0.5 and 5 eV, but rises to 59 μm² per μm³ by 5 eV. The sphere's plasmon needs ε₁ near −3.5 and a small ε₂.", "From 0.3 eV, the lowest energy that is looked at, to 0.44 eV the crystal is hyperbolic: ε₁ is negative for one polarisation and positive for another, and in both larger in size than ε₂. The loss matters least at 0.32 eV, where ε is −41 + 30i along b and 9.1 + 6.1i nearly perpendicular to the ab plane. Its upper end is set by the negative ε₁, and just beyond it ε is −14 + 14i along b."]}, "run_times": {"this_property": ["r²SCAN+rVV10 single point with independent-particle optics (8 atoms, 252 k-points, 136 bands, k·p interpolation between the k-points): 45 s on 16 vCPUs (AMD EPYC)."]}}